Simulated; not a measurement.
{"formula": "Hf2Ge", "space_group": "I4/mcm", "property": "shifts of the vibrations at Γ with pressure", "method": {"name": "harmonic modes at Γ, from force constants by perturbation theory in r²SCAN, in cells with 2% less and more volume, with the shape and atoms relaxed", "program": "The DFT code, with our own scripts for the modes and their slopes", "known_error": "In our only test on a metal, Sb, the slope was nearly twice the measured one, while in 14 insulators without moments, half of 62 measured slopes, all under 10 cm⁻¹ per GPa, were met within 0.4."}, "notes": ["A Grüneisen parameter is −d ln ν/d ln V, and a slope is that times the frequency over the bulk modulus, both at zero pressure and 0 K.", "In our tests, two codes' Grüneisen parameters differed by up to 0.15 for lines above 170 cm⁻¹, and mostly by up to 0.4 for those from 90 to 150, and none under 90 was compared. For a line near 90 cm⁻¹ that pressure softens fast, they were −5.9 and −4.4.", "The k-points can move a metal's low modes far: in our tests a denser mesh raised one by half in one metal, and made a large imaginary one real in another.", "The values leave out spin–orbit coupling."], "caution": "Some of these results are doubtful; see the notes after them.", "values": {"highest_mode_slope_cm-1_per_GPa": 3.2, "highest_mode_gruneisen_parameter": 1.83, "least_gruneisen_parameter_of_modes_from_50_cm-1": 1.2, "modes": [{"frequency_cm-1": 90, "symmetry": "Eg", "allowed_in": "Raman", "gruneisen_parameter": 1.9, "slope_cm-1_per_GPa": 1.2, "kinetic_energy_and_motion": "Hf 90%"}, {"frequency_cm-1": 104, "symmetry": "Eu", "allowed_in": "infrared", "gruneisen_parameter": 1.5, "slope_cm-1_per_GPa": 1.1, "kinetic_energy_and_motion": "Hf 91%"}, {"frequency_cm-1": 105, "symmetry": "B1u", "allowed_in": "neither Raman nor infrared", "gruneisen_parameter": 2.9, "slope_cm-1_per_GPa": 2.1, "kinetic_energy_and_motion": "Hf 100%"}, {"frequency_cm-1": 123, "symmetry": "A2g", "allowed_in": "neither Raman nor infrared", "gruneisen_parameter": 1.5, "slope_cm-1_per_GPa": 1.3, "kinetic_energy_and_motion": "Hf 84%, Ge 16%"}, {"frequency_cm-1": 135, "symmetry": "B2g", "allowed_in": "Raman", "gruneisen_parameter": 1.6, "slope_cm-1_per_GPa": 1.6, "kinetic_energy_and_motion": "Hf 100%"}, {"frequency_cm-1": 145, "symmetry": "B1g", "allowed_in": "Raman", "gruneisen_parameter": 1.7, "slope_cm-1_per_GPa": 1.8, "kinetic_energy_and_motion": "Hf 100%"}, {"frequency_cm-1": 156, "symmetry": "A1g", "allowed_in": "Raman", "gruneisen_parameter": 1.2, "slope_cm-1_per_GPa": 1.4, "kinetic_energy_and_motion": "Hf 100%"}, {"frequency_cm-1": 163, "symmetry": "A2u", "allowed_in": "infrared", "gruneisen_parameter": 1.6, "slope_cm-1_per_GPa": 1.8, "kinetic_energy_and_motion": "Ge 83%, Hf 17%"}, {"frequency_cm-1": 211, "symmetry": "Eg", "allowed_in": "Raman", "gruneisen_parameter": 1.57, "slope_cm-1_per_GPa": 2.4, "kinetic_energy_and_motion": "Ge 90%"}, {"frequency_cm-1": 224, "symmetry": "Eu", "allowed_in": "infrared", "gruneisen_parameter": 1.72, "slope_cm-1_per_GPa": 2.7, "kinetic_energy_and_motion": "Ge 74%, Hf 26%"}, {"frequency_cm-1": 248, "symmetry": "A2g", "allowed_in": "neither Raman nor infrared", "gruneisen_parameter": 1.83, "slope_cm-1_per_GPa": 3.2, "kinetic_energy_and_motion": "Ge 84%, Hf 16%; stretches Ge–Ge"}], "bulk_modulus_GPa": 141, "percent_change_of_axes_for_1_percent_of_volume": {"a": 0.33, "c": 0.33}}, "structure": {"cell": {"a": 6.606, "c": 5.278}, "sites": [["Hf", "8h", 0.1552, 0.6552, 0], ["Ge", "4a", 0, 0, 0.25]], "relaxed_in": "r²SCAN", "starting_structure": "a calculated one from the Materials Project"}, "ground_state": {"method": "r²SCAN", "program": "dft", "energy_above_hull_meV_per_atom": 0, "magnetic_order": "none"}, "notes_on_the_results": {"notes": ["If it's really a metal, free electrons largely hide the infrared lines.", "A separate calculation of its harmonic spectrum, by frozen waves, found no imaginary mode at its own wavevectors.", "The remaining notes are on the crystal's structure and ground state.", "Learned potentials relaxed some other structures of this formula and put them higher, and DFT didn't calculate them, so one may still be lower."]}, "run_times": {"this_property": ["r²SCAN relaxation in a fixed cell, 7 runs (6 atoms, 768 k-points): from 5 s (1 step) to 34 s (2 steps) on 16 vCPUs, summing to 77 s.", "r²SCAN DFPT Γ-point phonons with their ground state, 3 runs (6 atoms, 768 k-points): 5.0 to 5.3 min each on 16 vCPUs (AMD EPYC), summing to 16 min.", "Together these used 4.5 vCPU-hours."]}}